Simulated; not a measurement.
{"formula": "IrPtCuGa", "space_group": "F-43m", "property": "Mössbauer parameters", "of": {"nucleus": "193Ir"}, "method": {"name": "r²SCAN", "program": "dft", "known_error": "In our tests its isomer shifts missed 7 measured ones by 0.12 mm/s on average, of a range of 2.5, but none was in an alloy."}, "notes": ["The parameters are for atoms at rest. They are calculated with harder PAW data than usual. Velocities are for the γ ray of 73 keV.", "The isomer shift is against Ir metal, from the density at the nucleus by a straight line that is fitted to the measured shifts of 7 sites. So few sites make the known error itself unsure, and five of them are complex ions, which we calculated in salts of our own choice.", "The values leave out spin–orbit coupling."], "values": {"sites": {"Ir": {"isomer_shift_mm_per_s": -1.38, "quadrupole_splitting_mm_per_s": 0}}}, "structure": {"cell": {"a": 6.01}, "sites": [["Ir", "4a", 0, 0, 0], ["Pt", "4b", 0.5, 0.5, 0.5], ["Cu", "4c", 0.25, 0.25, 0.25], ["Ga", "4d", 0.75, 0.75, 0.75]], "relaxed_in": "r²SCAN", "starting_structure": "a calculated one from the Alexandria database"}, "ground_state": {"method": "r²SCAN", "program": "dft", "energy_above_hull_meV_per_atom": 53, "magnetic_order": "none"}, "notes_on_the_results": {"notes": ["By Löwdin's projections, Ir's d orbitals hold 8.24 electrons. These counts move charge from anions to cations, so they compare only between sites with like neighbours, and to about 0.03 electron."]}, "run_times": {"this_property": ["r²SCAN single point with electric field gradients, 2 runs (4 atoms, 800 eV cutoff): 56 s (19×19×19 k-mesh) and 98 s (26×26×26 k-mesh) on 4 vCPUs (AMD EPYC).", "r²SCAN single point (4 atoms, 16×16×16 k-mesh): 21 s on 4 vCPUs (AMD EPYC).", "Together these used 12 vCPU-minutes."]}}